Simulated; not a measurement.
{"formula": "C14H20Br3IN2", "space_group": "C2/c", "property": "vacancy", "of": {"defect": "N vacancy", "charge": 0}, "method": {"name": "r²SCAN+rVV10 supercell, relaxed in a fixed cell", "program": "dft", "known_error": "In 25 pure metals the vacancy's energy was 0.3 eV from the measured one on average and up to 1.1 eV off, and five vacancies other than O's in compounds with a gap were 0.2 to 1.1 eV too low; no alloy or metallic compound was checked, and of magnetic compounds only two oxides, whose O vacancies were 0.3 and 0.9 eV too high."}, "notes": ["Only the neutral defect was calculated, though in a crystal with a gap a charged one may cost less.", "The values leave out spin–orbit coupling.", "The remaining notes are on the crystal's structure and ground state.", "In a crystal of molecules, the gap in r²SCAN+rVV10 was typically 35 to 45% narrower than by G₀W₀ in our tests.", "With spin–orbit coupling a gap in r²SCAN+rVV10 is usually too narrow, so it needn't be nearer the real one than the gap without."], "caution": "The crystal's structure or ground state is in some doubt; see the notes after the results.", "values": {"formation_energy_with_its_atom_put_in_its_element_eV": null, "element_as": null, "change_of_net_moment_muB": null}, "structure": {"cell": {"a": 13.876, "b": 10.853, "c": 13.398, "beta": 107.89}, "sites": [["C", "8f", 0.0579, 0.1435, 0.4844], ["C", "8f", 0.0482, 0.1854, 0.0633], ["C", "8f", 0.0947, 0.2741, 0.02], ["C", "8f", 0.1927, 0.311, 0.0744], ["C", "8f", 0.1967, 0.1693, 0.2122], ["C", "8f", 0.2563, 0.2406, 0.8293], ["C", "8f", 0.2556, 0.3918, 0.6854], ["H", "8f", 0.077, 0.1419, 0.5697], ["H", "8f", 0.0706, 0.0526, 0.4559], ["H", "8f", 0.0542, 0.3137, 0.9445], ["H", "8f", 0.0675, 0.0672, 0.1874], ["H", "8f", 0.1093, 0.2085, 0.4638], ["H", "8f", 0.1797, 0.2127, 0.7867], ["H", "8f", 0.1825, 0.4308, 0.6833], ["H", "8f", 0.1964, 0.0352, 0.3289], ["H", "8f", 0.2424, 0.3238, 0.6225], ["H", "8f", 0.2287, 0.3809, 0.0404], ["N", "8f", 0.1016, 0.1365, 0.1567], ["I", "4e", 0, 0.4366, 0.25], ["Br", "4e", 0, 0.9067, 0.25], ["Br", "8f", 0.187, 0.4318, 0.3945]], "relaxed_in": "r²SCAN+rVV10", "starting_structure": "a measured one from the Crystallography Open Database"}, "ground_state": {"method": "r²SCAN+rVV10", "program": "dft", "energy_above_hull_meV_per_atom": 111, "magnetic_order": "none"}, "notes_on_the_results": {"notes": ["Its energy isn't settled. Of the 37 atoms over 5.0 Å away, it moves 4 by more than the 0.5 Å that is allowed. The largest such move is H's 1.16 Å, so the supercell may be too small for it, or the crystal unstable. In a supercell of 80 atoms that repeats every 8.8 Å, the calculation gave 2.86 eV for the vacancy, against N₂ molecules. The cell's net moment changed by 1.00 μB. A lone vacancy's energy in this crystal may be very different, so nothing here counts as a value. A learned potential (PET-OMat) gave DFT its first guess.", "The remaining notes are on the crystal's structure and ground state.", "The crystal's relaxation moved far from the starting structure.", "Its volume ends 7% smaller than in the measured structure from which it began. The calculation leaves out thermal and zero-point expansion."]}, "run_times": {"this_property": ["The learned potential PET-OMat, relaxations of a supercell with a vacancy (79 atoms, 1 defect position): 7.2 min on 16 vCPUs (AMD EPYC).", "r²SCAN+rVV10 relaxation in a fixed cell, 5 runs (9 k-points): from 35 s (80 atoms, 14 steps) to 72 s (79 atoms, spin-polarised, 12 steps) on 16 vCPUs (AMD EPYC), summing to 4.7 min.", "r²SCAN+rVV10 single point, 7 runs: from 9 s (80 atoms, 18 k-points) to 53 s (79 atoms, 18 k-points, spin-polarised) on 16 vCPUs, summing to 3.0 min.", "Together these used 4.0 vCPU-hours.", "Its runs, timed or not, include those on the perfect crystal, but not any shared ones behind its element's energy."]}}